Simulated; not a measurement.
{"property": "binding of a point defect to a dislocation", "host": "C", "host_structure": "diamond-cubic", "dislocation": "Frank partial of interstitial type", "burgers_vector": "1/3⟨111⟩, 2.06 Å long", "line": "⟨110⟩", "fault_plane": "{111}", "form": "5/7 ring, with every atom fourfold (rings as seen along the line)", "defect": "Al in place of C", "series": ["Substitutes for C, and its vacancy, at the Frank partial of interstitial type in diamond, by defect", "Al in place of C at the dislocations of diamond, by dislocation", "Substitutional Al at the Frank partial of interstitial type in diamond-cubic elements, by host"], "definition": "The defect's energy in the perfect crystal less that at its best place found at the core, each over the same cell without it, so that a positive value means attraction. The defect is defined by the atoms added and removed, and may take any shape. The main value has the Fermi level at the middle of each method's own gap, and on each side the charge that HSE06 makes stable there, among those found. The cores' own bands keep their filling.", "cell": "A periodic cell of 624 atoms, 10.1 Å long along the line, has two straight dislocations of opposite sign, joined by a ribbon of extrinsic stacking fault. Each lies 13 Å from the nearest other, and the cell was strained to cancel its mean stress, except along the line. One dislocation takes the defect.", "method": "Plane-wave PAW DFT in our DFT code, at 0 K, with no vibrations or spin–orbit coupling. Every run has a cutoff of 330 eV (the middle of its fade, and below the program's default for many elements) and Gaussian smearing of 0.01 eV. r²SCAN relaxed the structures, at its own lattice. The values in HSE06 and a dielectric-dependent r²SCAN hybrid (17.3% exact exchange, which is 1/ε∞ in r²SCAN) are single points on those. Each supercell's energy follows our DFT code's search for lower electronic states, magnetic ones included. The reference is a perfect supercell of 576 atoms with the same length along the line. Forces are under 0.02 eV/Å, at the k-point (¼, ¼, ¼). Charged cells have Kumagai and Oba's correction, with r²SCAN's static permittivity (a mean of 5.8), and the two cells are aligned by the potential at the atoms farthest from the cores. A charge counts only where our own test finds its carriers bound to the defect, and not spread through the cell or along a core. A carrier that only a hybrid's own relaxation would trap is missed.", "search": "At the core the learned potential PET-MAD made 65 relaxations, from unlike sites and from random leaps. At each charge of the main search another learned potential relaxed 44 starts. DFT relaxed 11 structures: the lowest of those and some sites picked for their strain or bonding, and at other charges its own lowest. The perfect crystal was searched likewise, with 7 in DFT.", "known_errors": "This kind of calculation missed its small check against measurements. In Si, r²SCAN binds neutral O 44% and neutral B 90% more strongly than measured, and neutral Au 53% more weakly, though measurements average over sites. A weaker check of sites, mostly against images of nitride alloys, passed with 9 of 10: in eight cases in GaN, AlN and diamond (four from one experiment) r²SCAN puts the solute on the observed side of the core, as its size alone would, and in GaN it picks the dislocation that gathers more Al, but not the one that gathers more Mg. Binding energies in other hosts, and the charge levels, are unchecked. In 15 repeats, a cell with 1.8 times the atoms changed r²SCAN's binding by 0.025 eV (3%) on average, and by up to 0.08 eV (20%) for a charged dopant in GaAs. In 5, a longer line changed it by 0.016 eV (1%) on average. In 29 random cases, two searches from different seeds, one twice as wide and neither with exchanges of atoms, gave main values within 0.05 eV in 25. For a vacancy and an interstitial in SiC they differed by 0.6 and 0.7 eV (19 and 66%). In 6 cases the energy at some charge differed by over 0.1 eV, so the other charges and the levels are less sure. On 67 bindings in 14 semiconductors, r²SCAN in VASP differed by 0.024 eV (2%) on average, and at most by 0.18 eV (43%), for Cu in InP. That leaves out five in which VASP ended in another spin state, and those in which it gave no value. In 58 tests of r²SCAN, PBEsol and RPBE on small cells, these settings gave forces within 0.5% of those at 600 eV with the default cores.", "charge": {"at_the_core": -1, "in_the_perfect_crystal": -1}, "binding_energy_eV": {"r²SCAN": 4.72, "HSE06": 4.7, "dielectric-dependent r²SCAN hybrid": 4.77}, "agreement": "All find attraction. They span 0.07 eV, or 1% of their mean size.", "by_charge": {"+3": {"r²SCAN at the core": "not calculated", "r²SCAN in the perfect crystal": "leaves holes in a band"}, "+2": {"r²SCAN at the core": "not calculated", "r²SCAN in the perfect crystal": "leaves holes in a band"}, "+1": {"r²SCAN at the core": "5 C at 1.79–2.18 Å, 0.0 μB", "r²SCAN in the perfect crystal": "4 C at 1.77–1.80 Å, 2.0 μB", "binding_eV": {"r²SCAN": 5.4, "HSE06": 5.93}}, "0": {"r²SCAN at the core": "5 C at 1.86–2.11 Å, 1.0 μB", "r²SCAN in the perfect crystal": "4 C at 1.77–1.81 Å, 1.0 μB", "binding_eV": {"r²SCAN": 5.31, "HSE06": 5.42}}, "−1": {"r²SCAN at the core": "5 C at 1.83–2.12 Å, 0.0 μB", "r²SCAN in the perfect crystal": "4 C at 1.77 Å, 0.0 μB", "binding_eV": {"r²SCAN": 4.72, "HSE06": 4.7}}}, "charge_levels": {"about": "Transitions between the charges that count, in eV above the perfect crystal's valence edge, so with no shallow, hydrogen-like ones. HSE06 has only the charges that r²SCAN makes stable, or nearly so, in or near its gap, at the core or in the crystal. The core's are given only within the window in which the clean core stays neutral, as judged by the clean array's bands and by opening a bond to trap two carriers. Here it's narrowed by a deeper trap, which separate runs found by relaxing a guest's charged form without the guest.", "r²SCAN": {"crystal's_gap": 4.38, "in_the_perfect_crystal": {"0/−1": 0.64}, "window": [0.14, 3.3], "at_the_core": {"0/−1": 1.22}, "binding_eV_with_the_Fermi_level_at_the_window's_ends": [5.31, 4.72]}, "HSE06": {"crystal's_gap": 5.29, "in_the_perfect_crystal": {"+1/0": 0.08, "0/−1": 0.92}, "window": [0.15, 3.95], "at_the_core": {"+1/0": 0.6, "0/−1": 1.64}, "binding_eV_with_the_Fermi_level_at_the_window's_ends": [5.87, 4.7]}}, "by_place": {"about": "r²SCAN's binding at each unlike place that it relaxed, with the charge −1 there and in the perfect crystal.", "columns": ["x from the core's middle (Å)", "y", "the clean site's volume (% over the crystal's)", "nearest atoms", "binding (eV)"], "rows": [[-1.5, 0.0, 11.5, "5 C at 1.83–2.12 Å", 4.72], [-1.4, 1.5, 18.4, "4 C at 1.82–1.90 Å", 4.39], [-0.8, -0.8, 9.3, "5 C at 1.81–2.25 Å", 3.76], [4.9, -7.2, 0.1, "4 C at 1.77–1.78 Å", 0.1, "between the dislocations"], [2.3, -1.3, -14.4, "4 C at 1.73–1.77 Å", -2.69]]}, "structures_in_r²SCAN": {"about": "Of the main states. Atoms are given in Å from the guest, with z along the line, and at the core y normal to {111}. The crystal's nearest neighbours are 1.54 Å apart. A Löwdin charge depends on its basis, and suits only a comparison of the two places.", "clean_core": {"period_ang": 2.52, "in_5.03_ang_of_line": {"rings_of_3_4_5_or_7_atoms": {"5": 4, "7": 6}, "atoms_without_their_four_usual_neighbours": {}}, "shortest_and_longest_bonds_ang": {"C–C": [1.44, 1.8]}, "least_and_greatest_bond_angle_deg": [94, 130]}, "at_the_core": {"ang_from_the_core's_middle": 1.5, "side": "away from the extra half-plane (stretched)", "clean_site's_Voronoi_volume_percent_over_the_crystal's": 11.5, "clean_site's_neighbours": {"C": 4}, "electron's_potential_energy_at_the_clean_site_over_the_far_atoms'_eV": -0.42, "nearest_atoms": "5 C at 1.83–2.12 Å", "ang_off_its_site": 0.19, "host_atoms_that_moved_over_0.3_bonds": 0, "Lowdin_charge_e": 0.99, "moment_added_to_the_cell_muB": 0.0, "charge_correction_eV": 0.18, "atoms": ["Al 0.00 0.00 0.00", "C 0.71 -0.96 -1.39", "C -1.73 -0.66 -0.20", "C 0.74 -0.87 1.48", "C 0.02 1.87 -0.32", "C 1.95 -0.32 -0.78", "C -0.09 -0.23 2.50", "C -0.78 2.20 0.97", "C 2.39 0.62 0.72", "C -2.35 -0.08 1.04", "C -0.12 -0.22 -2.57", "C 0.67 -2.43 1.11", "C -1.61 -2.24 -0.23"]}, "in_the_perfect_crystal": {"nearest_atoms": "4 C at 1.77 Å", "ang_off_its_site": 0.0, "host_atoms_that_moved_over_0.3_bonds": 0, "Lowdin_charge_e": 1.05, "moment_added_to_the_cell_muB": 0.0, "charge_correction_eV": 0.2, "atoms": ["Al 0.00 0.00 0.00", "C 0.84 -0.59 1.44", "C 0.84 -0.59 -1.44", "C -1.67 -0.59 0.00", "C 0.00 1.77 0.00", "C 0.02 -0.02 2.56", "C 0.02 -0.02 -2.56", "C -2.23 -0.02 1.27", "C -2.23 -0.02 -1.27", "C -0.73 2.11 1.27", "C -0.73 2.11 -1.27", "C 1.47 2.11 0.00", "C -1.50 -2.08 0.00", "C 2.22 -0.02 1.30", "C 2.22 -0.02 -1.30", "C 0.75 -2.09 1.30", "C 0.75 -2.09 -1.30"]}}, "run_times": ["r²SCAN relaxation of the host alone in the dipole's cell, with a search for lower electronic states, in our DFT code (624 atoms): 456 s on 8 vCPUs (AMD EPYC).", "a search of a defect's sites and shapes, with the learned potential PET-MAD, 2 runs (576 to 624 atoms): 275 to 612 s each on 16 vCPUs (AMD EPYC, Intel Xeon).", "r²SCAN relaxation of the defect in the dipole's cell, with a search for lower electronic states, in our DFT code, 11 runs (624 atoms): 16 to 27 s each on one H100.", "relaxations with a learned potential, and not DFT, 9 runs (576 to 624 atoms): 7 to 15 s each on one shared H100.", "r²SCAN relaxation of the host after the guest has left, in the dipole's cell, with a search for lower electronic states, in our DFT code (624 atoms): 18 s on one H100.", "HSE06 single point of the defect in the dipole's cell, with a search for lower electronic states, in our DFT code, 3 runs (624 atoms): 25 to 28 s each on one H100.", "HSE06 single point of the host alone in the dipole's cell, with a search for lower electronic states, in our DFT code (624 atoms): 30 s on one H200.", "r²SCAN relaxation of carriers that the clean core traps, in the dipole's cell, with a search for lower electronic states, in our DFT code, 2 runs (624 atoms): 412 to 2,054 s each on 8 vCPUs (AMD EPYC).", "dielectric-dependent r²SCAN hybrid single point of the defect in the dipole's cell, with a search for lower electronic states, in our DFT code (624 atoms): 32 s on one H100.", "dielectric-dependent r²SCAN hybrid single point of the host alone in the dipole's cell, with a search for lower electronic states, in our DFT code (624 atoms): 30 s on one H200.", "r²SCAN relaxation of the host alone in the perfect supercell, with a search for lower electronic states, in our DFT code (576 atoms): 261 s on 8 vCPUs (AMD EPYC).", "r²SCAN relaxation of the defect in the perfect supercell, with a search for lower electronic states, in our DFT code, 3 runs (576 atoms): 409 to 3,984 s each on 8 vCPUs (AMD EPYC).", "r²SCAN relaxation of the defect in the perfect supercell, with a search for lower electronic states, in our DFT code, 4 runs (576 atoms): 15 to 99 s each on one H100.", "HSE06 single point of the defect in the perfect supercell, with a search for lower electronic states, in our DFT code, 3 runs (576 atoms): 22 to 104 s each on one H100.", "HSE06 single point of the host alone in the perfect supercell, with a search for lower electronic states, in our DFT code (576 atoms): 25 s on one H200.", "dielectric-dependent r²SCAN hybrid single point of the defect in the perfect supercell, with a search for lower electronic states, in our DFT code (576 atoms): 28 s on one H100.", "dielectric-dependent r²SCAN hybrid single point of the host alone in the perfect supercell, with a search for lower electronic states, in our DFT code (576 atoms): 42 s on one H200."]}